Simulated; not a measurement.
{"formula": "KCaP3O9", "space_group": "P-6c2", "property": "piezoelectric response", "method": {"name": "r²SCAN, from the Berry phases and stresses of strained cells, the Born charges and the vibrations at Γ, at 0 K", "program": "dft", "known_error": "In our tests of r²SCAN on three crystals like wurtzite, d₃₃ was 2 to 20% from the measured one, and a soft crystal's coefficients, or those whose electrons' and atoms' parts largely cancel, can be much further off."}, "notes": ["The coefficients are the independent ones of one domain, in Voigt's notation, with x along a and y in the plane of a and b. e is for a held strain, and d for a free crystal. Both change sign in the inverted crystal.", "The remaining notes are on the crystal's structure and ground state.", "The gap in r²SCAN is typically 20 to 30% too narrow, by our tests."], "caution": "Some of these results are doubtful; see the notes after them.", "values": {"largest_longitudinal_e_C_per_m2": 0.09, "largest_longitudinal_d_pC_per_N": 1.7, "largest_shear_d_pC_per_N": 3.5, "size_of_hydrostatic_d_pC_per_N": 0.0, "largest_longitudinal_g_mV_m_per_N": 38.0, "largest_thickness_coupling_k2_percent": 0.2, "largest_shear_thickness_coupling_k2_percent": 0.6, "largest_clamped_film_e31f_C_per_m2": 0.12, "largest_harvesting_figure_GPa": 0.3, "e_C_per_m2": {"e22": 0.09}, "d_pC_per_N": {"d22": 1.7}, "elastic_constants_GPa": {"C11": 77.2, "C12": 28.2, "C13": 36.2, "C33": 76.8, "C44": 22.2}}, "structure": {"cell": {"a": 6.813, "c": 10.429}, "sites": [["K", "2a", 0, 0, 0], ["Ca", "2c", "1/3", "2/3", 0], ["P", "6k", 0.4352, 0.0641, 0.25], ["O", "6k", 0.4402, 0.3016, 0.25], ["O", "12l", 0.0541, 0.3845, 0.1275]], "relaxed_in": "r²SCAN", "starting_structure": "a measured one from the Crystallography Open Database"}, "ground_state": {"method": "r²SCAN", "program": "dft", "energy_above_hull_meV_per_atom": 1, "magnetic_order": "none"}, "notes_on_the_results": {"notes": ["The longitudinal e is largest in size along the lattice's [1 −1 0], at +0.09 C/m². Of that, +0.06 comes from the electrons with the atoms held, and +0.03 from the atoms' shifts.", "A plate's most nearly longitudinal thickness vibration has a coupling k² of up to 0.2%, with the plate's normal along the lattice's [1 −1 0]. Along it, the static permittivity with the cell held is 5.1, and the stiffness against stretching is 77 GPa. A shear thickness vibration's k² is up to 0.6%, with the normal along a. Its motion is along (x, y, z) = (0.00, 1.00, 0.00), with an e of 0.09 C/m² in size and a stiffness at zero field of 24.5 GPa. The static permittivity along that normal is 5.1.", "In a film that its substrate holds in the plane, the transverse coefficient e₃₁,f, which is the charge on its faces for a stretch in the plane, is up to 0.12 C/m² in size, with the film's normal along the lattice's [1 −1 0]. With that normal, e₃₁,f is −0.12 C/m² for a stretch along (x, y, z) = (0.50, 0.87, 0.00), against −0.04 for one across that. Of the −0.12, −0.08 comes from the electrons with the atoms held, and −0.04 from the atoms' shifts. The harvesting figure e₃₁,f²/ε is up to 0.30 GPa, with the normal along the lattice's [1 −1 0], where the film's relative permittivity is 5.2.", "In size, the largest longitudinal d is 1.7 pC/N, along the lattice's [1 −1 0]. The largest voltage coefficient g of a plate with electrodes on its faces, which is d over the free crystal's permittivity, both along its normal, is 38.0 mV m/N, along the lattice's [1 −1 0]. The largest shear coefficient of any cut is 3.5 pC/N in size, with the field along a, and the shear in a plane that contains the field. The crystal isn't polar, so an equal pressure on all sides gives no polarisation.", "No total e here reaches 0.1 C/m², and two programs' values can differ by 0.02 C/m², so e and the figures that follow from it are rough."]}, "run_times": {"this_property": ["r²SCAN DFPT Γ-point phonons, permittivity and Born charges with their ground state (28 atoms, 48 k-points, further k-points of its own for the field's response): 70 s on 16 vCPUs (AMD EPYC).", "r²SCAN single point with Berry-phase polarisation, 3 runs (28 atoms, 48 k-points): 16 to 17 s each on 4 vCPUs (AMD EPYC), summing to 49 s.", "r²SCAN single point with Berry-phase polarisation, 2 runs (28 atoms, 48 k-points): 9 to 11 s each on 16 vCPUs (AMD EPYC).", "Together these used 27 vCPU-minutes."]}}